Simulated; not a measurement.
{"formula": "ScZrBi", "space_group": "I4/mmm", "property": "relaxed structure and formation energy", "method": {"name": "r²SCAN", "program": "dft", "known_error": "On compounds other than oxides and halides in our tests, it missed measured formation enthalpies by 0.06 eV per atom and volumes by 1.6% on average. Its competing phases and elements may have used any of our builds. Put on one zero, their energies agreed within 0.13 meV per atom in nine of ten, but about one magnetic run in fifty ended in another state."}, "notes": ["A learned potential took the relaxation's first steps, and DFT finished it. No distortion of lower symmetry was looked for, except any that an order of spins or orbitals brings, so the crystal may be unstable against one.", "The values with spin–orbit coupling rest on a further run, with no atom moved. All the others leave it out. In our tests on four compounds of Pb, formation energies lay 0.12 eV per atom below measured enthalpies on average without the coupling, and 0.03 below with it.", "The hull is built from a list of measured and predicted phases of these elements, in the same method. Most of those were relaxed by a learned potential and then loosely by DFT, which in a few left the potential's cell as it was.", "In our tests the cohesive energies of 22 transition metals missed by 0.4 eV per atom on average, and a compound carries its elements' errors in proportion.", "Without spin–orbit coupling, which lowers free atoms of Tl, Pb, Bi and Po, the cohesive energy is too high.", "The states at the Fermi level are averaged over about 0.1 eV.", "Our list of phases has no other structure of this formula, so none was compared."], "values": {"formation_energy_eV_per_atom": -0.573, "energy_above_hull_meV_per_atom": 14, "cohesive_energy_eV_per_atom": 4.57, "band_gap_eV": 0.0, "states_at_fermi_level_per_eV_per_atom": 1.07, "unenhanced_sommerfeld_coefficient_mJ_per_K2_per_mol_of_atoms": 2.51, "density_g_per_cm3": 7.87, "volume_Å3_per_atom": 24.28, "magnetic_order": "none", "formation_energy_with_spin_orbit_eV_per_atom": -0.54, "band_gap_with_spin_orbit_eV": 0.0, "states_at_fermi_level_with_spin_orbit_per_eV_per_atom": 1.07, "dimensions_of_bonding": 3, "is_polar": false, "nearest_neighbours_Å": {"Zr–Zr": 3.0, "Sc–Bi": 3.01}, "neighbours": {"Sc": "5 Bi (1 at 3.01 and 4 at 3.03 Å) and 4 Zr at 3.49 Å", "Zr": "4 Zr at 3.00 Å, 4 Bi at 3.14 Å and 4 Sc at 3.49 Å [distorted cuboctahedron]", "Bi": "5 Sc (1 at 3.01 and 4 at 3.03 Å) and 4 Zr at 3.14 Å"}, "shortest_distances_of_other_pairs_Å": {"Sc–Sc": 3.94}, "lowest_mixture_of_other_formulas": [{"formula": "ScZr2Bi", "space_group": "Cmcm", "share_of_atoms": 0.667, "formation_energy_eV_per_atom": -0.455, "structure_is_from": "Alexandria"}, {"formula": "ScBi", "space_group": "P6_3/mmc", "share_of_atoms": 0.333, "formation_energy_eV_per_atom": -0.85, "structure_is_from": "our own calculations"}], "energy_above_that_mixture_meV_per_atom": 14}, "structure": {"cell": {"a": 4.242, "c": 16.191}, "sites": [["Sc", "4e", 0, 0, 0.171], ["Zr", "4c", 0, 0.5, 0], ["Bi", "4e", 0, 0, 0.357]], "relaxed_in": "r²SCAN", "before_relaxation": {"source": "a calculated one, made by putting other elements into a structure from the Materials Project or the Crystallography Open Database and relaxing it with the learned potential PET-OMat", "space_group": "I4/mmm", "cell": {"a": 4.27, "c": 16.123}, "sites": [["Sc", "4e", 0, 0, 0.1688], ["Zr", "4c", 0, 0.5, 0], ["Bi", "4e", 0, 0, 0.356]]}}, "notes_on_the_results": {"notes": ["The formation energy is relative to hcp Sc (ferromagnetic in r²SCAN, unlike the real metal; the moments lower that metal by about 40 meV per Sc atom), ω-Zr (lower in r²SCAN than its usual form) and rhombohedral Bi.", "The relaxed crystal is itself among the listed phases, one from OQMD.", "Weak moments appear on a coarse mesh of k-points, but not on the finest."]}, "run_times": {"relaxation_and_ground_state": ["r²SCAN single point, 20 runs: from 4 s (6 atoms, 64 k-points, spin-polarised) to 4.1 min (12 atoms, 144 k-points, spin-polarised, light settings) on 4 vCPUs, summing to 16 min.", "r²SCAN single point, 2 runs (12 atoms, 144 k-points, spin-polarised, light settings): 25 to 35 s each on 16 vCPUs (AMD EPYC).", "r²SCAN relaxation (6 atoms, 243 k-points, spin-polarised, 6 steps): 35 s on 4 vCPUs (Intel Xeon Platinum 8488C).", "r²SCAN single point with band energies (6 atoms, 400 k-points, bands at 157 k-points): 12 s on 4 vCPUs (AMD EPYC 9R45).", "r²SCAN single point with density of states (6 atoms, 147 k-points, 1,176-point k-mesh for the density of states): 9 s on 4 vCPUs (Intel Xeon 6975P-C).", "r²SCAN+SOC single point with density of states (6 atoms, 147 k-points, 1,176-point k-mesh for the density of states): 65 s on 4 vCPUs (Intel Xeon Platinum 8259CL).", "Together these used 86 vCPU-minutes."]}}